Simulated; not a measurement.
{"fragment": "Al", "formula": "Al", "face": "θ-CuAl₂(001)", "about": "Part of a network of reactions for the thermal atomic layer deposition of CuAl2 on itself. The slab was cut from the crystal at rev-vdW-DF2's lattice (a = 6.044, c = 4.870 Å), and is 7.1 Å thick, with its lowest 55% of atoms held and Al outermost. In rev-vdW-DF2 it had the lowest surface energy of 29 endings of 9 low-index faces that aren't polar, each in its smallest cell, at chemical potentials midway between those of the film's equilibria with its two neighbouring solids. In rev-vdW-DF2's tests of this slab with Cl, CO and an adatom, a finer k-mesh than the energies' moved an energy of adsorption by up to 0.07 eV (5.8%), a wider cell (where the site was the same) by 0.02 eV (1.8%), and more held layers by 0.10 eV (8.0%), where the percentages are of those energies' mean size. The film is taken to be this form of the crystal, though it may grow in another, or be amorphous.", "method": "Plane-wave PAW DFT. rev-vdW-DF2 made the structures and vibrations, from starts that learned potentials proposed, and r²SCAN+rVV10, optB88-vdW and RPBE are single points on those structures. optB88-vdW is close kin to rev-vdW-DF2, so their agreement shows little, and RPBE has no dispersion, so it binds large fragments too weakly. A star marks what is adsorbed. Each fragment is alone in its cell on a clean face, where a film that grows is crowded and rough. Energies are electronic, with no zero-point energy unless they say so. The slab is Al64Cu24, with its lowest 48 atoms held, in a cell of 1.46 nm² by 22.5 Å, with a dipole correction. Its k-mesh is 3×3 for structures and 3×3 for energies, which are extrapolated from a Gaussian smearing of 0.2 eV. Each energy had a search for lower electronic states. rev-vdW-DF2's also tested for a magnet, and the other methods have spin only where it found one. Free molecules and solids were relaxed in rev-vdW-DF2 too, in cells and meshes of their own, and each method has one cutoff for them and the slab. Atoms count as bonded within 1.22 times the sum of their covalent radii plus 0.1 Å, and hollows of different stacking aren't told apart. Wavenumbers are with the slab held still, so by the reduced mass the stretch of a bond to one of its atoms is too low, by up to about half where that atom is much the lighter.", "search": "The learned potential PET-MAD relaxed 32 starts, which were made by docking it at random sites. Another learned potential relaxed 48 more starts. DFT relaxed 4 of the proposed structures.", "known_errors": ["Against 9 binding energies of H, O and small molecules on Ru, Rh and Ir, derived from measurements, the mean absolute error was 0.33 eV (29% of the mean size) in rev-vdW-DF2, 0.49 (43%) in r²SCAN+rVV10, 0.33 (29%) in optB88-vdW and 0.29 (25%) in RPBE. In rev-vdW-DF2, all of them were too strong. RPBE's error is mostly that of NH₃ and two alkanes, which it binds too weakly or not at all. In rev-vdW-DF2, 7 differences between them of over 0.2 eV (0.61 on average) were 25% off, and 100% had the right sign. So rev-vdW-DF2 missed our pass mark (0.2 eV and 25%, with differences under 50% off and 85% right in sign). Trends between faces are barely tested. No measured case had a halogen, a precursor or a large ligand, or was on Mo or a compound.", "A random 75 early fragments were searched again, about three times as hard and from another seed. In rev-vdW-DF2 that found a state over 0.1 eV lower (3% of a mean formation energy) in 6 of them, by at most 0.8 eV. The larger ones among them had had about 50 to 65 starts on PET-MAD, where later ones have 112."], "formation_energy_eV": {"reaction": "Al(solid) → Al*", "rev-vdW-DF2": 0.06, "r²SCAN+rVV10": 0.16, "optB88-vdW": 0.0, "RPBE": 0.04, "range": "0.16 eV, of values near zero (0.16 eV without RPBE)", "signs": "too near zero to tell"}, "in_rev-vdW-DF2": {"bonded": "Al to 4 Al and 1 Cu", "bonds_to_the_slab_Å": {"Al1–Cu(s)": [2.69], "Al1–Al(s)": [2.7, 2.7, 2.7, 2.7]}, "bader_charge_e": 0.09, "work_function_eV": {"clean": 4.06, "with_it": 4.2}, "d_band_centre_of_the_bonded_atoms_when_clean_eV": -3.8, "largest_move_of_a_slab_atom_Å": 0.18, "wavenumbers_cm-1": "186 186 203", "poses_and_their_eV_above_it_on_the_structures_mesh": [["Al to 4 Al and 1 Cu", 0.0], ["Al to 3 Al", 0.55]], "structure_Å": "Al1 0.00 0.00 1.63; Cu(s) 0.00 0.00 -1.06; Al(s) 0.98 2.04 0.16; Al(s) 2.04 -0.99 0.16; Al(s) -2.05 0.98 0.16; Al(s) -0.99 -2.04 0.16"}, "run_times": ["a search for a fragment's poses with the learned potential PET-MAD (89 atoms): 75 s on 16 vCPUs (AMD EPYC).", "relaxations with a learned potential, and not DFT (89 atoms): 6 s on one shared H100.", "rev-vdW-DF2 relaxation of a slab, 5 runs (88 to 89 atoms): 45 to 112 s each on 16 vCPUs (AMD EPYC).", "rev-vdW-DF2 single point on a slab, with a search for lower electronic states, 3 runs (88 to 89 atoms): 23 to 221 s each on 16 vCPUs (AMD EPYC).", "r²SCAN+rVV10 single point on a slab, with a search for lower electronic states, 2 runs (88 to 89 atoms): 96 to 148 s each on 16 vCPUs (AMD EPYC).", "optB88-vdW single point on a slab, with a search for lower electronic states, 2 runs (88 to 89 atoms): 29 to 32 s each on 16 vCPUs (AMD EPYC).", "RPBE single point on a slab, with a search for lower electronic states, 2 runs (88 to 89 atoms): 26 to 28 s each on 16 vCPUs (AMD EPYC).", "rev-vdW-DF2 force constants of an adsorbate by finite differences in the DFT code (89 atoms): 99 s on 16 vCPUs (AMD EPYC)."]}